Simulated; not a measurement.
{"material": "amorphous Ti₉₀Zn₁₀ oxide", "family": "optical oxide films and glasses", "design": {"base": "Ti", "second": "Zn", "second_percent": 10, "third": null, "third_percent": 0, "fourth": null, "fourth_percent": 0}, "nominal_atomic_percent": {"O": 65.52, "Ti": 31.03, "Zn": 3.45}, "method": "One cell of this glass, which learned potentials quenched from the melt and DFT then relaxed. One cell's values scatter about the glass's. Springs kept the hot anions from pairing. So fast a quench leaves more disorder than a real glass has, and the composition may really crystallise or unmix. VASP then calculated the cells in r²SCAN+rVV10 at one k-point, without spin. A cell counts as relaxed if no force is over 0.15 eV/Å. A learned potential proposes how the ions follow a strain or a field, and directions in which it slides are pinned. That can leave one cell's modulus a fifth too high. The moduli are Voigt's averages, an upper bound. Neighbours are counted within 1.32 times the cation's usual distance to its three nearest anions, and their means are over the cations. The mean bond length averages each kind of bond's median. The formation energy is from the elements' crystals and molecules, whose runs had their own cutoff and k-meshes, with no correction. The electrons' responses are plain r²SCAN's. The spectrum is of independent electrons on a finer mesh, with the empty bands raised by HSE06's shift. Tauc's line is fitted where α is 30,000 to 200,000 per cm, and no gap is given where it ends well below the cells' lowest transitions. The index is at 633 nm, from ε∞ in a finite field, with that spectrum's dispersion.", "check_against_measurements": {"summary": "Against measurements on dense films and bulk glasses of oxides and oxynitrides, this method's mean error, and its root-mean-square error in a change, were: density 1% low and 5% (45 cases); Young's modulus 18% low and 21% (29 cases); index 1% high and 3% (34 cases); dielectric constant κ 3% low and 37% (76 cases); Tauc gap 13% low and 23% (31 cases, and 1 with no value). Over amorphous materials of all sorts, they were 1% high and 2% for 50 bond lengths, and 1% high and 13% for 53 coordination numbers. No formation energy or thermal conductivity was compared.", "properties": {"density": {"bar": "met", "least_change_taken_as_resolved": "12%"}, "Young's modulus": {"bar": "missed, with an error in a change of 21% (23% among films), against a bar of 11% and 64% for predicting no change", "least_change_taken_as_resolved": "26%"}, "refractive index": {"bar": "missed, with an error in a change of 4.1% among films, against a bar of 3.5% and 19% for predicting no change", "least_change_taken_as_resolved": "7%"}, "dielectric constant κ": {"bar": "missed, with an error in a change of 37% (45% among films), against a bar of 15% and 90% for predicting no change", "least_change_taken_as_resolved": "57%"}, "Tauc gap": {"bar": "missed, with an error in a change of 23%, against a bar of 9% and 39% for predicting no change", "least_change_taken_as_resolved": "26%"}, "mean bond length": {"bar": "missed, with an error in a change of 2.7% among films, against a bar of 2% and 22% for predicting no change", "least_change_taken_as_resolved": "4%"}, "mean coordination number": {"bar": "missed, with an error in a change of 13% (15% among films), against a bar of 10% and 69% for predicting no change", "least_change_taken_as_resolved": "17%"}}}, "atoms_in_the_cell": {"O": 66, "Ti": 31, "Zn": 4}, "density_g_per_cm3": 4.164, "youngs_modulus_gpa": 133.289, "mean_coordination": 5.571, "mean_bond_length_angstrom": 1.944, "formation_energy_ev_per_atom": -3.16, "static_dielectric_constant": 35.629, "refractive_index": 2.444, "tauc_gap_ev": 3.988, "bulk_modulus_gpa": 126.334, "shear_modulus_gpa": 50.33, "electronic_dielectric_constant": 5.604, "hse06_gap_between_levels_at_gamma_ev": 4.051, "failures": [], "structure_from_the_learned_potential": {"cubic_cell_side_angstrom": 10.371, "positions_angstrom": {"O": [[0.128, 8.624, 6.154], [8.188, 9.786, 9.402], [4.958, 7.07, 0.49], [7.224, 8.458, 4.979], [9.243, 4.323, 7.37], [3.513, 8.914, 7.732], [7.077, 5.51, 7.191], [2.935, 0.069, 3.532], [0.003, 3.238, 1.255], [8.937, 4.084, 9.877], [10.241, 8.953, 0.986], [1.51, 6.812, 7.39], [7.126, 5.743, 9.715], [1.361, 3.525, 6.101], [9.575, 3.632, 4.405], [2.26, 4.643, 2.036], [7.029, 0.59, 4.86], [3.411, 1.146, 8.352], [7.522, 1.306, 0.697], [4.806, 8.338, 3.076], [0.663, 5.74, 3.922], [5.358, 6.506, 5.605], [3.468, 4.796, 10.026], [8.476, 5.102, 2.156], [4.929, 9.585, 5.458], [7.145, 8.067, 7.423], [5.459, 0.713, 2.718], [5.702, 5.87, 2.691], [7.103, 8.976, 2.451], [1.054, 4.573, 8.914], [0.728, 9.539, 8.624], [7.366, 2.295, 8.583], [3.278, 9.707, 0.26], [0.418, 9.242, 3.628], [8.631, 0.018, 7.022], [9.217, 7.127, 8.933], [5.919, 3.835, 0.875], [1.908, 2.368, 10.304], [5.899, 0.518, 7.467], [4.567, 6.581, 8.459], [7.334, 5.31, 4.565], [2.397, 7.341, 9.679], [5.351, 3.115, 3.392], [9.266, 7.371, 3.338], [3.314, 4.726, 7.172], [8.023, 2.575, 5.931], [2.371, 2.681, 3.848], [10.161, 1.315, 5.116], [3.48, 1.994, 1.696], [9.274, 6.471, 5.659], [2.263, 7.487, 4.718], [8.877, 0.328, 2.87], [3.554, 5.003, 4.386], [7.842, 7.464, 0.855], [5.786, 9.173, 9.531], [5.301, 3.857, 5.911], [7.888, 2.56, 2.706], [0.737, 1.297, 2.485], [5.234, 1.424, 10.337], [2.135, 10.239, 6.051], [3.934, 1.826, 5.583], [2.21, 7.474, 2.068], [9.853, 1.249, 10.198], [5.624, 4.115, 8.571], [0.156, 6.177, 0.709], [0.007, 2.007, 7.957]], "Ti": [[1.107, 7.639, 0.595], [7.628, 4.2, 8.536], [7.077, 9.729, 6.468], [3.911, 1.666, 3.531], [5.209, 5.119, 10.149], [9.711, 0.306, 8.534], [1.578, 8.689, 7.253], [5.158, 5.372, 7.154], [8.445, 1.767, 4.362], [3.798, 0.254, 6.73], [7.411, 6.807, 5.849], [0.282, 3.045, 9.642], [9.302, 1.646, 1.555], [6.675, 0.743, 9.415], [6.069, 9.701, 3.781], [1.127, 0.447, 4.108], [9.061, 8.871, 2.361], [9.105, 5.267, 3.87], [4.219, 8.296, 9.395], [3.392, 1.15, 10.144], [1.796, 2.89, 1.909], [8.745, 5.713, 0.53], [0.366, 7.637, 4.683], [9.98, 3.022, 6.319], [2.299, 5.953, 3.267], [6.224, 2.275, 1.694], [6.042, 7.409, 1.894], [2.507, 5.626, 8.67], [5.539, 4.76, 4.173], [7.723, 7.96, 9.284], [3.079, 3.599, 5.629]], "Zn": [[6.246, 2.316, 6.692], [10.086, 6.082, 7.515], [3.26, 9.139, 2.148], [4.086, 7.878, 5.061]]}}, "structure_relaxed_by_dft": {"cubic_cell_side_angstrom": 10.376, "positions_angstrom": {"O": [[0.122, 8.626, 6.161], [8.192, 9.776, 9.41], [4.969, 7.09, 0.483], [7.226, 8.455, 4.986], [9.248, 4.309, 7.386], [3.519, 8.918, 7.734], [7.076, 5.496, 7.188], [2.942, 0.075, 3.538], [10.376, 3.23, 1.241], [8.94, 4.087, 9.878], [10.252, 8.946, 0.98], [1.51, 6.811, 7.405], [7.129, 5.753, 9.714], [1.348, 3.55, 6.1], [9.598, 3.627, 4.396], [2.243, 4.64, 2.062], [7.052, 0.583, 4.857], [3.413, 1.142, 8.361], [7.524, 1.318, 0.682], [4.811, 8.343, 3.08], [0.653, 5.765, 3.917], [5.36, 6.498, 5.601], [3.469, 4.827, 10.048], [8.494, 5.099, 2.156], [4.944, 9.591, 5.467], [7.157, 8.069, 7.425], [5.462, 0.714, 2.732], [5.687, 5.881, 2.69], [7.107, 8.978, 2.456], [1.061, 4.563, 8.913], [0.728, 9.549, 8.61], [7.354, 2.303, 8.571], [3.285, 9.723, 0.263], [0.425, 9.249, 3.623], [8.629, 0.023, 7.024], [9.218, 7.109, 8.938], [5.932, 3.844, 0.881], [1.906, 2.37, 10.312], [5.902, 0.518, 7.471], [4.575, 6.605, 8.454], [7.341, 5.316, 4.56], [2.409, 7.357, 9.689], [5.341, 3.127, 3.388], [9.257, 7.376, 3.347], [3.32, 4.723, 7.19], [8.037, 2.577, 5.919], [2.376, 2.677, 3.862], [10.178, 1.311, 5.123], [3.484, 1.995, 1.707], [9.272, 6.471, 5.667], [2.257, 7.499, 4.742], [8.896, 0.327, 2.856], [3.541, 5.005, 4.403], [7.853, 7.467, 0.86], [5.777, 9.211, 9.542], [5.309, 3.865, 5.912], [7.883, 2.549, 2.705], [0.746, 1.303, 2.484], [5.231, 1.431, 10.355], [2.144, 10.236, 6.059], [3.936, 1.831, 5.595], [2.215, 7.475, 2.077], [9.853, 1.241, 10.192], [5.608, 4.13, 8.594], [0.16, 6.176, 0.698], [0.019, 2.002, 7.953]], "Ti": [[1.116, 7.636, 0.603], [7.627, 4.2, 8.537], [7.076, 9.732, 6.476], [3.928, 1.674, 3.54], [5.212, 5.132, 10.168], [9.711, 0.31, 8.531], [1.583, 8.692, 7.247], [5.155, 5.374, 7.169], [8.464, 1.763, 4.347], [3.808, 0.259, 6.75], [7.412, 6.804, 5.854], [0.279, 3.043, 9.627], [9.306, 1.655, 1.543], [6.667, 0.719, 9.433], [6.08, 9.703, 3.793], [1.142, 0.452, 4.114], [9.072, 8.876, 2.358], [9.114, 5.262, 3.862], [4.211, 8.301, 9.4], [3.389, 1.16, 10.161], [1.794, 2.882, 1.915], [8.756, 5.713, 0.522], [0.358, 7.655, 4.677], [9.981, 3.016, 6.319], [2.3, 5.956, 3.278], [6.212, 2.273, 1.687], [6.052, 7.417, 1.895], [2.504, 5.625, 8.667], [5.546, 4.77, 4.185], [7.73, 7.954, 9.289], [3.067, 3.597, 5.629]], "Zn": [[6.27, 2.325, 6.697], [10.093, 6.07, 7.501], [3.255, 9.152, 2.155], [4.09, 7.884, 5.062]]}}, "run_times": ["melt and quench on the learned potential PET-MAD-S 1.6 (with VASP's single points, to correct its pressure), 6 runs (99 to 101 atoms): 4,748 to 8,318 s each on 4 vCPUs (AMD EPYC, Intel Xeon).", "r²SCAN+rVV10 relaxation in VASP, 6 runs (99 to 101 atoms): 800 to 12,471 s each on 16 vCPUs (AMD EPYC, Intel Xeon).", "r²SCAN response to a field in VASP, 4 runs (99 to 101 atoms): 2,004 to 3,606 s each on 16 vCPUs (AMD EPYC).", "r²SCAN+rVV10 force constants in VASP, 4 runs (99 to 101 atoms): 1,151 to 6,440 s each on 16 vCPUs (AMD EPYC, Intel Xeon).", "r²SCAN+rVV10 elastic constants in VASP, 6 runs (99 to 101 atoms): 4,245 to 6,514 s each on 16 vCPUs (AMD EPYC).", "HSE06 levels in VASP, 4 runs (99 to 101 atoms): 277 to 490 s each on 16 vCPUs (AMD EPYC).", "r²SCAN optical spectrum in VASP, 4 runs (99 to 101 atoms): 403 to 1,408 s each on 16 vCPUs (AMD EPYC, Intel Xeon)."]}